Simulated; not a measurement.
{"formula": "Sr2Mn2Ni15", "space_group": "R-3m", "property": "magnetocrystalline anisotropy and orbital moments", "method": {"name": "r²SCAN with spin–orbit coupling, in the projected form, by second variation, summed by tetrahedra", "program": "dft", "known_error": "On 20 ferromagnetic metals in our tests, given their measured structures and orders, it had the measured easy direction for 16 and the anisotropy constant within a factor of two for 10, but another order can reverse its sign. r²SCAN has no unique form for spins that can tilt. On 60 random magnets with small cells, in the DFT code but with smearing, older PAW data and coarser k-meshes, the spin–orbit part in its multicollinear form, which we trust less, differed from the projected form's by a median of 21%, and had the other sign for 6. In the projected form, second variation came within 10% of self-consistent runs for 56 of the 58 of those that had both."}, "notes": ["These values belong to the calculated collinear order, which may well not be the real one, and another order would have others.", "The anisotropy field is 2K/M, the magnetic hardness is √(K/μ₀M²), and the bound on the energy product is for a coercivity as large as that field.", "The anisotropy is for 0 K, and includes the dipolar energy. We haven't tested the orbital moments against measurements.", "An element's sites are numbered as they come in the structure.", "The remaining notes are on the crystal's structure and ground state.", "r²SCAN can give a metal moments that are too large, or that the real one lacks, and can choose the wrong order."], "values": {"anisotropy_constant_MJ_per_m3": 1.73, "anisotropy_energy_meV_per_magnetic_atom": 0.16, "easy_axis": "c", "direction_is_clear_of_the_k_point_error": true, "anisotropy_field_T": 5.7, "magnetic_hardness_parameter": 1.94, "bound_on_the_energy_product_kJ_per_m3": 115, "spin_magnetisation_T": 0.76, "orbital_moments_μB": {"spins along c": {"Sr": -0.002, "Mn": 0.015, "Ni1": 0.044, "Ni2": 0.057, "Ni3": 0.043}, "spins along a": {"Sr": -0.001, "Mn": 0.014, "Ni1": 0.04, "Ni2": 0.052, "Ni3": 0.044}}}, "structure": {"cell": {"a": 8.434, "c": 12.199}, "sites": [["Sr", "6c", 0, 0, 0.3504], ["Mn", "6c", 0, 0, 0.1035], ["Ni", "9d", 0.5, 0, 0.5], ["Ni", "18f", 0.2857, 0, 0], ["Ni", "18h", 0.1623, 0.8377, 0.1772]], "relaxed_in": "r²SCAN", "starting_structure": "a calculated one from the Alexandria database"}, "ground_state": {"method": "r²SCAN", "program": "dft", "energy_above_hull_meV_per_atom": 58, "magnetic_order": "ferromagnetic"}, "notes_on_the_results": {"notes": ["Spin–orbit coupling is added to the collinear state by second variation. In r²SCAN the spin moments within atomic spheres are Sr −0.04, Mn 3.74, Ni1 0.65, Ni2 0.71, Ni3 0.63 μB. The magnetic atoms are taken to be those of Mn, Ni1, Ni2 and Ni3.", "The easy axis is c. Spins at right angles to it, along a, cost 0.159 meV per magnetic atom more, so K = 1.73 MJ/m³, to within about 0.15 from the k-points and how they are summed.", "In meV per magnetic atom, the energy along a less that along c is made of +0.128 from spin–orbit coupling in second variation with smearing, +0.028 from removing the smearing and +0.003 from the dipolar fields between the atoms (without a sample's shape). Half the change in each element's spin–orbit energy is Sr +0.000, Mn +0.017, Ni +0.108. That splits what two elements cause together equally between them, and would add up to the first part if second order were exact.", "Orbital moments are means over a site's atoms, projected on orthogonalised (Löwdin) atomic orbitals, in second variation, and positive where parallel to the atom's spin.", "The dipolar part is summed over the spin density of the run without spin–orbit coupling. It leaves out each atom's field on itself, taking an atom to be all the points that lie nearest to it.", "In its projected form, r²SCAN sees the spin density only along the direction that is being tested, so a tilt of the spins away from that direction has no exchange field.", "The finest k-mesh has 4,725 points. The directions' energies are summed on it by tetrahedra, which have no smearing but converge more slowly with the k-mesh. The density, the spin and orbital moments and the elements' shares have a Gaussian smearing of 0.1 eV. The PAW data and the cutoff, of 528 eV, are the defaults of the DFT code."]}, "run_times": {"this_property": ["r²SCAN single point (19 atoms, 175 k-points, spin-polarised): 58 s on 8 vCPUs (Intel Xeon).", "NumPy and SciPy, dipolar sum over the spin density: 14 s on 8 vCPUs (Intel Xeon).", "r²SCAN single point with force-theorem magnetic anisotropy, continued from the converged state, 2 runs (19 atoms, 175 k-points, spin-polarised): 11 min (1,400-point k-mesh for the non-self-consistent bands) and 27 min (4,725-point k-mesh for the non-self-consistent bands) on 8 vCPUs (Intel Xeon).", "Together these used 5.2 vCPU-hours."]}}